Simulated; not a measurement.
{"material": "amorphous Ga₀.₉La₀.₁O₁.₂₉N₀.₁₄ on 4H-SiC", "family": "amorphous insulators on GaN and silicon carbide", "design": {"channel": "4H-SiC", "host": "Ga", "guest": "La", "share": 0.1, "nitrogen": 0.1}, "what": "one periodic stack of amorphous Ga₀.₉La₀.₁O₁.₂₉N₀.₁₄ and 4H-SiC(0001), with two interfaces", "formula": "Ga43La5C120H24N8O72Si120", "method": "Quenched from the melt with the learned potential PET-MAD, and partly relaxed in r²SCAN with the channel's inner planes held. The barriers use this stack's line-up, HSE06 edges for the channel, and dielectric-dependent PBE0 edges for the vibrating glass. The channel is two mirrored halves, whose backs are capped with hydrogen and face each other across a gap.", "check_against_measurements": {"summary": "Barriers for holes were compared with 18 photoemission values from three groups, mostly of simple oxides on GaN. A change of insulator within one group's values was 0.63 eV off, against 1.03 eV for predicting no change, but among the metal oxides alone it was hardly better than predicting no change. Barriers for electrons failed the same check (1.6 eV off, no better than no change), and oxynitrides, the interface's own dipole and the other properties are unchecked.", "properties": {"barrier for holes": {"bar": "missed, with an error in a change of 0.63 eV, where 0.5 was allowed and predicting no change gives 1.03", "least_change_taken_as_resolved": "0.65 eV"}}, "failed": {"barrier for electrons": "an error in a change of 1.63 eV, against a bar of 0.50 and 1.60 for predicting no change"}}, "known_limit": "Against 12 measured cases on GaN and SiC, ten of this method's conduction edges were within about 0.8 eV, as often high as low. MgO's was about 3 eV too low, and that of an oxide of Al and Ti 1.5 eV too high. So a change in the barrier for electrons between insulators was no better than predicting none.", "caveats": ["By our own rule, a cell is partly crystallised if its cations' strongest Bragg peak is over half a perfect crystal's. Glassy ones have 0.15 to 0.4 of it, and some lie between.", "The hybrid's gaps of these glasses can miss those of real films by about 2 eV either way. Silica's is 9.9 eV against a measured 8.9 (Afanas'ev and Stesmans, 2000), and MgO's barriers on GaN are 2.3 eV for holes and 0.1 for electrons, against a measured 1.2 and 2.8 (Supardan and colleagues, 2019)."], "quench_ps": 13.8, "partly_crystallised": false, "strongest_bragg_peak_of_the_cations": 0.213, "barriers_ev": {"electrons": 0.213, "holes": 1.144}, "r2scan_gap_at_one_k_point_ev": 2.372, "largest_force_left_ev_angstrom": 0.066, "structure_from_learned_potential": {"lattice_angstrom": [[9.228, 5.328, 0.0], [-9.228, 5.328, 0.0], [0.0, 0.0, 45.981]], "sites_fractional": [["Si", 0.9994, 0.5043, 0.5945], ["Si", 0.168, 0.8355, 0.5952], ["Si", 0.0006, 0.0061, 0.5959], ["Si", 0.166, 0.3354, 0.5973], ["Si", 0.329, 0.6642, 0.5972], ["Si", 0.3385, 0.1707, 0.5971], ["Si", 0.5043, 0.5037, 0.5968], ["Si", 0.6674, 0.837, 0.5947], ["Si", 0.4959, 0.9987, 0.5948], ["Si", 0.668, 0.3382, 0.5963], ["Si", 0.8352, 0.6732, 0.5941], ["Si", 0.8311, 0.1676, 0.5952], ["C", 0.167, 0.6684, 0.5817], ["C", 0.3326, 0.0019, 0.5821], ["C", 0.1693, 0.1707, 0.5837], ["C", 0.3336, 0.5007, 0.5839], ["C", 0.4967, 0.8315, 0.5827], ["C", 0.5024, 0.3367, 0.5824], ["C", 0.6679, 0.6706, 0.5817], ["C", 0.8342, 0.0036, 0.5814], ["C", 0.6644, 0.1684, 0.5828], ["C", 0.8333, 0.5038, 0.582], ["C", 0.0028, 0.8393, 0.5822], ["C", 0.9995, 0.3356, 0.5827], ["Si", 0.167, 0.6669, 0.5409], ["Si", 0.3331, 0.0004, 0.5411], ["Si", 0.1673, 0.1677, 0.5418], ["Si", 0.3332, 0.4999, 0.5419], ["Si", 0.4989, 0.8324, 0.5413], ["Si", 0.5004, 0.3338, 0.5415], ["Si", 0.6667, 0.6671, 0.5409], ["Si", 0.8337, 0.0006, 0.5408], ["Si", 0.666, 0.167, 0.5413], ["Si", 0.8329, 0.5004, 0.5409], ["Si", 0.0006, 0.8347, 0.541], ["Si", 0.0001, 0.3336, 0.5413], ["C", 0.1667, 0.5, 0.5277], ["C", 0.3333, 0.8333, 0.5277], ["C", 0.1667, 1.0, 0.5277], ["C", 0.3333, 0.3333, 0.5277], ["C", 0.5, 0.6667, 0.5277], ["C", 0.5, 0.1667, 0.5277], ["C", 0.6667, 0.5, 0.5277], ["C", 0.8333, 0.8333, 0.5277], ["C", 0.6667, 1.0, 0.5277], ["C", 0.8333, 0.3333, 0.5277], ["C", 0.0, 0.6667, 0.5277], ["C", 0.0, 0.1667, 0.5277], ["Si", 0.1667, 0.5, 0.4865], ["Si", 0.3333, 0.8333, 0.4865], ["Si", 0.1667, 1.0, 0.4865], ["Si", 0.3333, 0.3333, 0.4865], ["Si", 0.5, 0.6667, 0.4865], ["Si", 0.5, 0.1667, 0.4865], ["Si", 0.6667, 0.5, 0.4865], ["Si", 0.8333, 0.8333, 0.4865], ["Si", 0.6667, 1.0, 0.4865], ["Si", 0.8333, 0.3333, 0.4865], ["Si", 0.0, 0.6667, 0.4865], ["Si", 0.0, 0.1667, 0.4865], ["C", 0.1667, 0.6667, 0.4728], ["C", 0.3333, 0.0, 0.4728], ["C", 0.1667, 0.1667, 0.4728], ["C", 0.3333, 0.5, 0.4728], ["C", 0.5, 0.8333, 0.4728], ["C", 0.5, 0.3333, 0.4728], ["C", 0.6667, 0.6667, 0.4728], ["C", 0.8333, 0.0, 0.4728], ["C", 0.6667, 0.1667, 0.4728], ["C", 0.8333, 0.5, 0.4728], ["C", 0.0, 0.8333, 0.4728], ["C", 0.0, 0.3333, 0.4728], ["Si", 0.1667, 0.6667, 0.4317], ["Si", 0.3333, 0.0, 0.4317], ["Si", 0.1667, 0.1667, 0.4317], ["Si", 0.3333, 0.5, 0.4317], ["Si", 0.5, 0.8333, 0.4317], ["Si", 0.5, 0.3333, 0.4317], ["Si", 0.6667, 0.6667, 0.4317], ["Si", 0.8333, 0.0, 0.4317], ["Si", 0.6667, 0.1667, 0.4317], ["Si", 0.8333, 0.5, 0.4317], ["Si", 0.0, 0.8333, 0.4317], ["Si", 0.0, 0.3333, 0.4317], ["C", 1.0, 0.5, 0.4181], ["C", 0.1667, 0.8333, 0.4181], ["C", 0.0, 0.0, 0.4181], ["C", 0.1667, 0.3333, 0.4181], ["C", 0.3333, 0.6667, 0.4181], ["C", 0.3333, 0.1667, 0.4181], ["C", 0.5, 0.5, 0.4181], ["C", 0.6667, 0.8333, 0.4181], ["C", 0.5, 1.0, 0.4181], ["C", 0.6667, 0.3333, 0.4181], ["C", 0.8333, 0.6667, 0.4181], ["C", 0.8333, 0.1667, 0.4181], ["Si", 1.0, 0.5, 0.377], ["Si", 0.1667, 0.8333, 0.377], ["Si", 0.0, 0.0, 0.377], ["Si", 0.1667, 0.3333, 0.377], ["Si", 0.3333, 0.6667, 0.377], ["Si", 0.3333, 0.1667, 0.377], ["Si", 0.5, 0.5, 0.377], ["Si", 0.6667, 0.8333, 0.377], ["Si", 0.5, 1.0, 0.377], ["Si", 0.6667, 0.3333, 0.377], ["Si", 0.8333, 0.6667, 0.377], ["Si", 0.8333, 0.1667, 0.377], ["C", 0.1667, 0.6667, 0.3632], ["C", 0.3333, 0.0, 0.3632], ["C", 0.1667, 0.1667, 0.3632], ["C", 0.3333, 0.5, 0.3632], ["C", 0.5, 0.8333, 0.3632], ["C", 0.5, 0.3333, 0.3632], ["C", 0.6667, 0.6667, 0.3632], ["C", 0.8333, 0.0, 0.3632], ["C", 0.6667, 0.1667, 0.3632], ["C", 0.8333, 0.5, 0.3632], ["C", 0.0, 0.8333, 0.3632], ["C", 0.0, 0.3333, 0.3632], ["H", 0.1667, 0.6667, 0.34], ["H", 0.3333, 0.0, 0.34], ["H", 0.1667, 0.1667, 0.34], ["H", 0.3333, 0.5, 0.34], ["H", 0.5, 0.8333, 0.34], ["H", 0.5, 0.3333, 0.34], ["H", 0.6667, 0.6667, 0.34], ["H", 0.8333, 0.0, 0.34], ["H", 0.6667, 0.1667, 0.34], ["H", 0.8333, 0.5, 0.34], ["H", 0.0, 0.8333, 0.34], ["H", 0.0, 0.3333, 0.34], ["Si", 0.9998, 0.5006, 0.0024], ["Si", 0.167, 0.8329, 0.0008], ["Si", 0.9984, 0.999, 0.0006], ["Si", 0.1664, 0.3384, 0.9993], ["Si", 0.3356, 0.6687, 0.0004], ["Si", 0.3351, 0.1698, 0.9986], ["Si", 0.4989, 0.5002, 0.9983], ["Si", 0.6722, 0.8332, 0.0001], ["Si", 0.5014, 0.0019, 0.9986], ["Si", 0.6653, 0.3319, 0.0005], ["Si", 0.8314, 0.6635, 0.0013], ["Si", 0.8316, 0.1657, 0.0], ["C", 0.1679, 0.6666, 0.0145], ["C", 0.3348, 0.0034, 0.0128], ["C", 0.1675, 0.1691, 0.0119], ["C", 0.3338, 0.5005, 0.0133], ["C", 0.5033, 0.8357, 0.0125], ["C", 0.4992, 0.3343, 0.013], ["C", 0.6649, 0.6634, 0.0136], ["C", 0.8345, 0.0011, 0.0144], ["C", 0.6662, 0.1664, 0.0135], ["C", 0.8322, 0.4987, 0.0143], ["C", 0.9981, 0.8326, 0.0137], ["C", 0.9997, 0.3331, 0.0138], ["Si", 0.1672, 0.6667, 0.0552], ["Si", 0.3341, 0.0013, 0.0544], ["Si", 0.1672, 0.1674, 0.0543], ["Si", 0.3334, 0.4999, 0.0546], ["Si", 0.5007, 0.8341, 0.0543], ["Si", 0.4995, 0.3334, 0.0545], ["Si", 0.6658, 0.6657, 0.0548], ["Si", 0.8334, 0.0001, 0.055], ["Si", 0.6663, 0.1662, 0.0546], ["Si", 0.8329, 0.4997, 0.0553], ["Si", 0.9994, 0.8333, 0.055], ["Si", 0.0004, 0.3332, 0.055], ["C", 0.1667, 0.5, 0.0683], ["C", 0.3333, 0.8333, 0.0683], ["C", 0.1667, 1.0, 0.0683], ["C", 0.3333, 0.3333, 0.0683], ["C", 0.5, 0.6667, 0.0683], ["C", 0.5, 0.1667, 0.0683], ["C", 0.6667, 0.5, 0.0683], ["C", 0.8333, 0.8333, 0.0683], ["C", 0.6667, 1.0, 0.0683], ["C", 0.8333, 0.3333, 0.0683], ["C", 0.0, 0.6667, 0.0683], ["C", 0.0, 0.1667, 0.0683], ["Si", 0.1667, 0.5, 0.1095], ["Si", 0.3333, 0.8333, 0.1095], ["Si", 0.1667, 1.0, 0.1095], ["Si", 0.3333, 0.3333, 0.1095], ["Si", 0.5, 0.6667, 0.1095], ["Si", 0.5, 0.1667, 0.1095], ["Si", 0.6667, 0.5, 0.1095], ["Si", 0.8333, 0.8333, 0.1095], ["Si", 0.6667, 1.0, 0.1095], ["Si", 0.8333, 0.3333, 0.1095], ["Si", 0.0, 0.6667, 0.1095], ["Si", 0.0, 0.1667, 0.1095], ["C", 0.1667, 0.6667, 0.1232], ["C", 0.3333, 0.0, 0.1232], ["C", 0.1667, 0.1667, 0.1232], ["C", 0.3333, 0.5, 0.1232], ["C", 0.5, 0.8333, 0.1232], ["C", 0.5, 0.3333, 0.1232], ["C", 0.6667, 0.6667, 0.1232], ["C", 0.8333, 0.0, 0.1232], ["C", 0.6667, 0.1667, 0.1232], ["C", 0.8333, 0.5, 0.1232], ["C", 0.0, 0.8333, 0.1232], ["C", 0.0, 0.3333, 0.1232], ["Si", 0.1667, 0.6667, 0.1643], ["Si", 0.3333, 0.0, 0.1643], ["Si", 0.1667, 0.1667, 0.1643], ["Si", 0.3333, 0.5, 0.1643], ["Si", 0.5, 0.8333, 0.1643], ["Si", 0.5, 0.3333, 0.1643], ["Si", 0.6667, 0.6667, 0.1643], ["Si", 0.8333, 0.0, 0.1643], ["Si", 0.6667, 0.1667, 0.1643], ["Si", 0.8333, 0.5, 0.1643], ["Si", 0.0, 0.8333, 0.1643], ["Si", 0.0, 0.3333, 0.1643], ["C", 1.0, 0.5, 0.1779], ["C", 0.1667, 0.8333, 0.1779], ["C", 0.0, 0.0, 0.1779], ["C", 0.1667, 0.3333, 0.1779], ["C", 0.3333, 0.6667, 0.1779], ["C", 0.3333, 0.1667, 0.1779], ["C", 0.5, 0.5, 0.1779], ["C", 0.6667, 0.8333, 0.1779], ["C", 0.5, 1.0, 0.1779], ["C", 0.6667, 0.3333, 0.1779], ["C", 0.8333, 0.6667, 0.1779], ["C", 0.8333, 0.1667, 0.1779], ["Si", 1.0, 0.5, 0.219], ["Si", 0.1667, 0.8333, 0.219], ["Si", 0.0, 0.0, 0.219], ["Si", 0.1667, 0.3333, 0.219], ["Si", 0.3333, 0.6667, 0.219], ["Si", 0.3333, 0.1667, 0.219], ["Si", 0.5, 0.5, 0.219], ["Si", 0.6667, 0.8333, 0.219], ["Si", 0.5, 1.0, 0.219], ["Si", 0.6667, 0.3333, 0.219], ["Si", 0.8333, 0.6667, 0.219], ["Si", 0.8333, 0.1667, 0.219], ["C", 0.1667, 0.6667, 0.2328], ["C", 0.3333, 0.0, 0.2328], ["C", 0.1667, 0.1667, 0.2328], ["C", 0.3333, 0.5, 0.2328], ["C", 0.5, 0.8333, 0.2328], ["C", 0.5, 0.3333, 0.2328], ["C", 0.6667, 0.6667, 0.2328], ["C", 0.8333, 0.0, 0.2328], ["C", 0.6667, 0.1667, 0.2328], ["C", 0.8333, 0.5, 0.2328], ["C", 0.0, 0.8333, 0.2328], ["C", 0.0, 0.3333, 0.2328], ["H", 0.1667, 0.6667, 0.256], ["H", 0.3333, 0.0, 0.256], ["H", 0.1667, 0.1667, 0.256], ["H", 0.3333, 0.5, 0.256], ["H", 0.5, 0.8333, 0.256], ["H", 0.5, 0.3333, 0.256], ["H", 0.6667, 0.6667, 0.256], ["H", 0.8333, 0.0, 0.256], ["H", 0.6667, 0.1667, 0.256], ["H", 0.8333, 0.5, 0.256], ["H", 0.0, 0.8333, 0.256], ["H", 0.0, 0.3333, 0.256], ["Ga", 0.3707, 0.8071, 0.7735], ["O", 0.1615, 0.676, 0.6765], ["Ga", 0.6983, 0.3537, 0.8834], ["O", 0.0197, 0.6989, 0.7306], ["Ga", 0.5557, 0.7286, 0.6935], ["O", 0.7463, 0.2733, 0.8533], ["O", 0.8244, 0.9452, 0.7801], ["O", 0.2319, 0.8582, 0.7845], ["O", 0.5049, 0.6497, 0.8836], ["O", 0.4509, 0.0075, 0.8211], ["O", 0.7708, 0.8367, 0.911], ["O", 0.9911, 0.0119, 0.6319], ["Ga", 0.3327, 0.35, 0.9429], ["O", 0.8467, 0.4586, 0.9097], ["O", 0.5, 0.8528, 0.676], ["Ga", 0.9871, 0.1624, 0.9471], ["Ga", 0.5078, 0.3359, 0.8292], ["Ga", 0.6064, 0.1252, 0.8], ["O", 0.3288, 0.0052, 0.6811], ["Ga", 0.4537, 0.1155, 0.9389], ["O", 0.7041, 0.6969, 0.6769], ["O", 0.9835, 0.4406, 0.7546], ["O", 0.8821, 0.8566, 0.7295], ["O", 0.1765, 0.0086, 0.7371], ["O", 0.9996, 0.1341, 0.9096], ["Ga", 0.8271, 0.4852, 0.9476], ["O", 0.6783, 0.3517, 0.6325], ["Ga", 0.0242, 0.5506, 0.8868], ["O", 0.5468, 0.9816, 0.7709], ["O", 0.6688, 0.3364, 0.9648], ["O", 0.4581, 0.5527, 0.7093], ["N", 0.9392, 0.7441, 0.7936], ["Ga", 0.4548, 0.5993, 0.8043], ["Ga", 0.9958, 0.3281, 0.7228], ["O", 0.1659, 0.8308, 0.9667], ["O", 0.9488, 0.6275, 0.8618], ["Ga", 0.8133, 0.3398, 0.6627], ["N", 0.826, 0.1471, 0.7315], ["O", 0.8363, 0.1646, 0.9646], ["O", 0.0886, 0.1269, 0.6908], ["Ga", 0.0026, 0.6814, 0.6537], ["O", 0.6416, 0.1633, 0.6729], ["O", 0.211, 0.1273, 0.795], ["O", 0.1503, 0.3366, 0.6336], ["Ga", 0.1558, 0.9995, 0.6954], ["O", 0.3567, 0.1664, 0.8434], ["N", 0.3138, 0.595, 0.7755], ["Ga", 0.8496, 0.0019, 0.7147], ["O", 0.5842, 0.9297, 0.8817], ["O", 0.0754, 0.3196, 0.8118], ["O", 0.8161, 0.998, 0.6742], ["Ga", 0.445, 0.4698, 0.8716], ["O", 0.3334, 0.665, 0.9648], ["Ga", 0.5899, 0.8009, 0.8558], ["O", 0.6944, 0.8276, 0.9654], ["O", 0.9913, 0.9983, 0.9642], ["Ga", 0.329, 0.8374, 0.657], ["O", 0.3061, 0.6554, 0.6334], ["Ga", 0.2057, 0.2553, 0.824], ["Ga", 0.8812, 0.1353, 0.7715], ["Ga", 0.2068, 0.1771, 0.7563], ["O", 0.1593, 0.8793, 0.843], ["O", 0.9944, 0.8275, 0.6779], ["O", 0.8352, 0.5303, 0.6752], ["O", 0.4706, 0.754, 0.8248], ["Ga", 0.7971, 0.7919, 0.8061], ["La", 0.5454, 0.8012, 0.9244], ["Ga", 0.1115, 0.4691, 0.7855], ["O", 0.489, 0.4959, 0.9623], ["O", 0.0946, 0.1557, 0.8555], ["O", 0.8453, 0.6879, 0.6302], ["O", 0.3517, 0.171, 0.6319], ["Ga", 0.8382, 0.8508, 0.6525], ["O", 0.3351, 0.8049, 0.7324], ["Ga", 0.5333, 0.3987, 0.7213], ["La", 0.7851, 0.4737, 0.7701], ["Ga", 0.8613, 0.6934, 0.7075], ["O", 0.3464, 0.188, 0.9611], ["O", 0.6022, 0.3026, 0.8002], ["O", 0.0418, 0.3965, 0.87], ["Ga", 0.1399, 0.4955, 0.6556], ["O", 0.8053, 0.2081, 0.7995], ["O", 0.8214, 0.1622, 0.631], ["Ga", 0.6515, 0.5111, 0.6576], ["O", 0.4869, 0.9862, 0.6309], ["Ga", 0.7058, 0.7745, 0.754], ["O", 0.6779, 0.8512, 0.6302], ["O", 0.525, 0.3529, 0.6812], ["Ga", 0.1664, 0.5288, 0.9455], ["N", 0.1767, 0.6396, 0.9134], ["O", 0.1833, 0.4965, 0.7161], ["O", 0.3649, 0.348, 0.7441], ["Ga", 0.0277, 0.7003, 0.8256], ["O", 0.1684, 0.8252, 0.6312], ["O", 0.0803, 0.2472, 0.7561], ["Ga", 0.2768, 0.0095, 0.8146], ["O", 0.8293, 0.6511, 0.9647], ["O", 0.5976, 0.4319, 0.8649], ["Ga", 0.4723, 0.1799, 0.6612], ["Ga", 0.1652, 0.6617, 0.7185], ["O", 0.7719, 0.8303, 0.844], ["O", 0.522, 0.5139, 0.6316], ["Ga", 0.1102, 0.2789, 0.8846], ["Ga", 0.1624, 0.8002, 0.9283], ["O", 0.0041, 0.519, 0.812], ["La", 0.5497, 0.0496, 0.7233], ["N", 0.6312, 0.6437, 0.7851], ["N", 0.1616, 0.3447, 0.9597], ["O", 0.5048, 0.0087, 0.9629], ["Ga", 0.8628, 0.8199, 0.9424], ["O", 0.3056, 0.3635, 0.9024], ["O", 0.6406, 0.8512, 0.7249], ["O", 0.7088, 0.5695, 0.7306], ["O", 0.9945, 0.5006, 0.966], ["O", 0.5544, 0.2141, 0.9067], ["Ga", 0.6577, 0.0043, 0.653], ["Ga", 0.0052, 0.1783, 0.6602], ["Ga", 0.9217, 0.3348, 0.8337], ["La", 0.4313, 0.0162, 0.8706], ["O", 0.5968, 0.2783, 0.7369], ["O", 0.3119, 0.9718, 0.9156], ["N", 0.3909, 0.4303, 0.8298], ["Ga", 0.3314, 0.5069, 0.7398], ["Ga", 0.0729, 0.8376, 0.7621], ["O", 0.9971, 0.5138, 0.6308], ["La", 0.9681, 0.9086, 0.8765], ["O", 0.997, 0.8019, 0.9183], ["N", 0.9815, 0.3379, 0.6777]]}, "structure_after_r2scan": {"lattice_angstrom": [[9.228, 5.328, 0.0], [-9.228, 5.328, 0.0], [0.0, 0.0, 45.981]], "sites_fractional": [["Si", 0.9974, 0.5001, 0.5946], ["Si", 0.1657, 0.8315, 0.5955], ["Si", 0.9984, 0.0022, 0.5963], ["Si", 0.1642, 0.3318, 0.5975], ["Si", 0.3273, 0.6608, 0.5971], ["Si", 0.3365, 0.1664, 0.5972], ["Si", 0.5021, 0.4997, 0.5969], ["Si", 0.6657, 0.8333, 0.5949], ["Si", 0.4939, 0.995, 0.5951], ["Si", 0.6658, 0.3341, 0.5961], ["Si", 0.8332, 0.6692, 0.5942], ["Si", 0.8279, 0.1635, 0.5955], ["C", 0.165, 0.665, 0.5818], ["C", 0.3306, 0.998, 0.5822], ["C", 0.1675, 0.1672, 0.5839], ["C", 0.332, 0.4975, 0.5838], ["C", 0.4957, 0.8287, 0.5828], ["C", 0.5002, 0.3332, 0.5824], ["C", 0.6661, 0.6672, 0.5819], ["C", 0.8324, 0.0004, 0.5816], ["C", 0.6621, 0.1649, 0.5826], ["C", 0.8317, 0.5005, 0.582], ["C", 0.0009, 0.8359, 0.5824], ["C", 0.9973, 0.3318, 0.5829], ["Si", 0.1667, 0.6664, 0.541], ["Si", 0.3327, 0.9997, 0.5413], ["Si", 0.167, 0.167, 0.542], ["Si", 0.333, 0.4994, 0.542], ["Si", 0.4987, 0.8319, 0.5414], ["Si", 0.5, 0.3332, 0.5416], ["Si", 0.6664, 0.6666, 0.5411], ["Si", 0.8334, 0.0002, 0.541], ["Si", 0.6654, 0.1663, 0.5413], ["Si", 0.8327, 0.4999, 0.541], ["Si", 0.0005, 0.8343, 0.5412], ["Si", 0.9997, 0.3329, 0.5415], ["C", 0.1667, 0.5, 0.5277], ["C", 0.3333, 0.8333, 0.5277], ["C", 0.1667, 1.0, 0.5277], ["C", 0.3333, 0.3333, 0.5277], ["C", 0.5, 0.6667, 0.5277], ["C", 0.5, 0.1667, 0.5277], ["C", 0.6667, 0.5, 0.5277], ["C", 0.8333, 0.8333, 0.5277], ["C", 0.6667, 1.0, 0.5277], ["C", 0.8333, 0.3333, 0.5277], ["C", 0.0, 0.6667, 0.5277], ["C", 0.0, 0.1667, 0.5277], ["Si", 0.1667, 0.5, 0.4865], ["Si", 0.3333, 0.8333, 0.4865], ["Si", 0.1667, 1.0, 0.4865], ["Si", 0.3333, 0.3333, 0.4865], ["Si", 0.5, 0.6667, 0.4865], ["Si", 0.5, 0.1667, 0.4865], ["Si", 0.6667, 0.5, 0.4865], ["Si", 0.8333, 0.8333, 0.4865], ["Si", 0.6667, 1.0, 0.4865], ["Si", 0.8333, 0.3333, 0.4865], ["Si", 0.0, 0.6667, 0.4865], ["Si", 0.0, 0.1667, 0.4865], ["C", 0.1667, 0.6667, 0.4728], ["C", 0.3333, 0.0, 0.4728], ["C", 0.1667, 0.1667, 0.4728], ["C", 0.3333, 0.5, 0.4728], ["C", 0.5, 0.8333, 0.4728], ["C", 0.5, 0.3333, 0.4728], ["C", 0.6667, 0.6667, 0.4728], ["C", 0.8333, 0.0, 0.4728], ["C", 0.6667, 0.1667, 0.4728], ["C", 0.8333, 0.5, 0.4728], ["C", 0.0, 0.8333, 0.4728], ["C", 0.0, 0.3333, 0.4728], ["Si", 0.1667, 0.6667, 0.4317], ["Si", 0.3333, 0.0, 0.4317], ["Si", 0.1667, 0.1667, 0.4317], ["Si", 0.3333, 0.5, 0.4317], ["Si", 0.5, 0.8333, 0.4317], ["Si", 0.5, 0.3333, 0.4317], ["Si", 0.6667, 0.6667, 0.4317], ["Si", 0.8333, 0.0, 0.4317], ["Si", 0.6667, 0.1667, 0.4317], ["Si", 0.8333, 0.5, 0.4317], ["Si", 0.0, 0.8333, 0.4317], ["Si", 0.0, 0.3333, 0.4317], ["C", 1.0, 0.5, 0.4181], ["C", 0.1667, 0.8333, 0.4181], ["C", 0.0, 0.0, 0.4181], ["C", 0.1667, 0.3333, 0.4181], ["C", 0.3333, 0.6667, 0.4181], ["C", 0.3333, 0.1667, 0.4181], ["C", 0.5, 0.5, 0.4181], ["C", 0.6667, 0.8333, 0.4181], ["C", 0.5, 1.0, 0.4181], ["C", 0.6667, 0.3333, 0.4181], ["C", 0.8333, 0.6667, 0.4181], ["C", 0.8333, 0.1667, 0.4181], ["Si", 1.0, 0.5, 0.377], ["Si", 0.1667, 0.8333, 0.377], ["Si", 0.0, 0.0, 0.377], ["Si", 0.1667, 0.3333, 0.377], ["Si", 0.3333, 0.6667, 0.377], ["Si", 0.3333, 0.1667, 0.377], ["Si", 0.5, 0.5, 0.377], ["Si", 0.6667, 0.8333, 0.377], ["Si", 0.5, 1.0, 0.377], ["Si", 0.6667, 0.3333, 0.377], ["Si", 0.8333, 0.6667, 0.377], ["Si", 0.8333, 0.1667, 0.377], ["C", 0.1667, 0.6667, 0.3632], ["C", 0.3333, 0.0, 0.3632], ["C", 0.1667, 0.1667, 0.3632], ["C", 0.3333, 0.5, 0.3632], ["C", 0.5, 0.8333, 0.3632], ["C", 0.5, 0.3333, 0.3632], ["C", 0.6667, 0.6667, 0.3632], ["C", 0.8333, 0.0, 0.3632], ["C", 0.6667, 0.1667, 0.3632], ["C", 0.8333, 0.5, 0.3632], ["C", 0.0, 0.8333, 0.3632], ["C", 0.0, 0.3333, 0.3632], ["H", 0.1667, 0.6667, 0.34], ["H", 0.3333, 0.0, 0.34], ["H", 0.1667, 0.1667, 0.34], ["H", 0.3333, 0.5, 0.34], ["H", 0.5, 0.8333, 0.34], ["H", 0.5, 0.3333, 0.34], ["H", 0.6667, 0.6667, 0.34], ["H", 0.8333, 0.0, 0.34], ["H", 0.6667, 0.1667, 0.34], ["H", 0.8333, 0.5, 0.34], ["H", 0.0, 0.8333, 0.34], ["H", 0.0, 0.3333, 0.34], ["Si", 0.0015, 0.5006, 0.0024], ["Si", 0.1691, 0.833, 0.9999], ["Si", 0.9985, 0.9978, 0.0006], ["Si", 0.1674, 0.3377, 0.9993], ["Si", 0.3368, 0.669, 0.0004], ["Si", 0.3362, 0.1685, 0.9985], ["Si", 0.4995, 0.4998, 0.9982], ["Si", 0.6715, 0.8339, 0.9996], ["Si", 0.5037, 0.0029, 0.9991], ["Si", 0.6662, 0.3315, 0.0012], ["Si", 0.8332, 0.6645, 0.0008], ["Si", 0.8328, 0.1661, 0.0003], ["C", 0.1691, 0.6671, 0.0143], ["C", 0.3353, 0.0025, 0.0128], ["C", 0.1681, 0.1682, 0.0117], ["C", 0.3347, 0.5005, 0.0133], ["C", 0.5033, 0.8356, 0.0128], ["C", 0.4998, 0.3338, 0.0132], ["C", 0.6662, 0.664, 0.0132], ["C", 0.835, 0.0009, 0.0144], ["C", 0.668, 0.1671, 0.0142], ["C", 0.8336, 0.4994, 0.0142], ["C", 0.0002, 0.8324, 0.0135], ["C", 0.0011, 0.3335, 0.014], ["Si", 0.1674, 0.6668, 0.055], ["Si", 0.334, 0.001, 0.0542], ["Si", 0.1672, 0.1672, 0.0541], ["Si", 0.3335, 0.4998, 0.0545], ["Si", 0.5007, 0.834, 0.0542], ["Si", 0.4995, 0.3333, 0.0544], ["Si", 0.666, 0.6657, 0.0544], ["Si", 0.8333, 1.0, 0.0548], ["Si", 0.6667, 0.1663, 0.0548], ["Si", 0.8331, 0.4998, 0.0552], ["Si", 0.9996, 0.8331, 0.0547], ["Si", 0.0005, 0.3331, 0.0549], ["C", 0.1667, 0.5, 0.0683], ["C", 0.3333, 0.8333, 0.0683], ["C", 0.1667, 1.0, 0.0683], ["C", 0.3333, 0.3333, 0.0683], ["C", 0.5, 0.6667, 0.0683], ["C", 0.5, 0.1667, 0.0683], ["C", 0.6667, 0.5, 0.0683], ["C", 0.8333, 0.8333, 0.0683], ["C", 0.6667, 1.0, 0.0683], ["C", 0.8333, 0.3333, 0.0683], ["C", 0.0, 0.6667, 0.0683], ["C", 0.0, 0.1667, 0.0683], ["Si", 0.1667, 0.5, 0.1095], ["Si", 0.3333, 0.8333, 0.1095], ["Si", 0.1667, 1.0, 0.1095], ["Si", 0.3333, 0.3333, 0.1095], ["Si", 0.5, 0.6667, 0.1095], ["Si", 0.5, 0.1667, 0.1095], ["Si", 0.6667, 0.5, 0.1095], ["Si", 0.8333, 0.8333, 0.1095], ["Si", 0.6667, 1.0, 0.1095], ["Si", 0.8333, 0.3333, 0.1095], ["Si", 0.0, 0.6667, 0.1095], ["Si", 0.0, 0.1667, 0.1095], ["C", 0.1667, 0.6667, 0.1232], ["C", 0.3333, 0.0, 0.1232], ["C", 0.1667, 0.1667, 0.1232], ["C", 0.3333, 0.5, 0.1232], ["C", 0.5, 0.8333, 0.1232], ["C", 0.5, 0.3333, 0.1232], ["C", 0.6667, 0.6667, 0.1232], ["C", 0.8333, 0.0, 0.1232], ["C", 0.6667, 0.1667, 0.1232], ["C", 0.8333, 0.5, 0.1232], ["C", 0.0, 0.8333, 0.1232], ["C", 0.0, 0.3333, 0.1232], ["Si", 0.1667, 0.6667, 0.1643], ["Si", 0.3333, 0.0, 0.1643], ["Si", 0.1667, 0.1667, 0.1643], ["Si", 0.3333, 0.5, 0.1643], ["Si", 0.5, 0.8333, 0.1643], ["Si", 0.5, 0.3333, 0.1643], ["Si", 0.6667, 0.6667, 0.1643], ["Si", 0.8333, 0.0, 0.1643], ["Si", 0.6667, 0.1667, 0.1643], ["Si", 0.8333, 0.5, 0.1643], ["Si", 0.0, 0.8333, 0.1643], ["Si", 0.0, 0.3333, 0.1643], ["C", 1.0, 0.5, 0.1779], ["C", 0.1667, 0.8333, 0.1779], ["C", 0.0, 0.0, 0.1779], ["C", 0.1667, 0.3333, 0.1779], ["C", 0.3333, 0.6667, 0.1779], ["C", 0.3333, 0.1667, 0.1779], ["C", 0.5, 0.5, 0.1779], ["C", 0.6667, 0.8333, 0.1779], ["C", 0.5, 1.0, 0.1779], ["C", 0.6667, 0.3333, 0.1779], ["C", 0.8333, 0.6667, 0.1779], ["C", 0.8333, 0.1667, 0.1779], ["Si", 1.0, 0.5, 0.219], ["Si", 0.1667, 0.8333, 0.219], ["Si", 0.0, 0.0, 0.219], ["Si", 0.1667, 0.3333, 0.219], ["Si", 0.3333, 0.6667, 0.219], ["Si", 0.3333, 0.1667, 0.219], ["Si", 0.5, 0.5, 0.219], ["Si", 0.6667, 0.8333, 0.219], ["Si", 0.5, 1.0, 0.219], ["Si", 0.6667, 0.3333, 0.219], ["Si", 0.8333, 0.6667, 0.219], ["Si", 0.8333, 0.1667, 0.219], ["C", 0.1667, 0.6667, 0.2328], ["C", 0.3333, 0.0, 0.2328], ["C", 0.1667, 0.1667, 0.2328], ["C", 0.3333, 0.5, 0.2328], ["C", 0.5, 0.8333, 0.2328], ["C", 0.5, 0.3333, 0.2328], ["C", 0.6667, 0.6667, 0.2328], ["C", 0.8333, 0.0, 0.2328], ["C", 0.6667, 0.1667, 0.2328], ["C", 0.8333, 0.5, 0.2328], ["C", 0.0, 0.8333, 0.2328], ["C", 0.0, 0.3333, 0.2328], ["H", 0.1667, 0.6667, 0.256], ["H", 0.3333, 0.0, 0.256], ["H", 0.1667, 0.1667, 0.256], ["H", 0.3333, 0.5, 0.256], ["H", 0.5, 0.8333, 0.256], ["H", 0.5, 0.3333, 0.256], ["H", 0.6667, 0.6667, 0.256], ["H", 0.8333, 0.0, 0.256], ["H", 0.6667, 0.1667, 0.256], ["H", 0.8333, 0.5, 0.256], ["H", 0.0, 0.8333, 0.256], ["H", 0.0, 0.3333, 0.256], ["Ga", 0.3537, 0.7822, 0.7744], ["O", 0.1551, 0.6617, 0.6764], ["Ga", 0.7269, 0.3958, 0.8804], ["O", 0.0061, 0.6766, 0.7306], ["Ga", 0.5407, 0.7053, 0.6923], ["O", 0.7435, 0.2647, 0.856], ["O", 0.8029, 0.9169, 0.7788], ["O", 0.2164, 0.8347, 0.7863], ["O", 0.4942, 0.6343, 0.8824], ["O", 0.4384, 0.9824, 0.8243], ["O", 0.7698, 0.8095, 0.9114], ["O", 0.986, 0.004, 0.6323], ["Ga", 0.3324, 0.344, 0.9429], ["O", 0.8605, 0.4639, 0.9109], ["O", 0.4935, 0.8386, 0.6759], ["Ga", 0.987, 0.1614, 0.9475], ["Ga", 0.4861, 0.3126, 0.8279], ["Ga", 0.5867, 0.0964, 0.8005], ["O", 0.3238, 0.9901, 0.6812], ["Ga", 0.4833, 0.1377, 0.9395], ["O", 0.6946, 0.6816, 0.6766], ["O", 0.9608, 0.4117, 0.7551], ["O", 0.8675, 0.8347, 0.7288], ["O", 0.1643, 0.9865, 0.7374], ["O", 0.9878, 0.1265, 0.9099], ["Ga", 0.8283, 0.4811, 0.9481], ["O", 0.6755, 0.3441, 0.6324], ["Ga", 0.0335, 0.5464, 0.8871], ["O", 0.5261, 0.9599, 0.7711], ["O", 0.6691, 0.3342, 0.9654], ["O", 0.4403, 0.5293, 0.7085], ["N", 0.917, 0.7143, 0.7921], ["Ga", 0.4376, 0.5734, 0.8034], ["Ga", 0.9785, 0.3035, 0.7232], ["O", 0.1674, 0.8288, 0.9657], ["O", 0.9173, 0.5821, 0.8618], ["Ga", 0.8076, 0.3223, 0.6616], ["N", 0.8062, 0.1239, 0.7321], ["O", 0.8386, 0.1675, 0.965], ["O", 0.1075, 0.1273, 0.6894], ["Ga", 0.9974, 0.6707, 0.6536], ["O", 0.6356, 0.1504, 0.6734], ["O", 0.1966, 0.1037, 0.7958], ["O", 0.1484, 0.3313, 0.6337], ["Ga", 0.15, 0.9852, 0.6955], ["O", 0.344, 0.1434, 0.8448], ["N", 0.2959, 0.5707, 0.7752], ["Ga", 0.8182, 0.9711, 0.7164], ["O", 0.5924, 0.9196, 0.8803], ["O", 0.0579, 0.2979, 0.8114], ["O", 0.8141, 0.9871, 0.6753], ["Ga", 0.4338, 0.4542, 0.8705], ["O", 0.3347, 0.6641, 0.9648], ["Ga", 0.5761, 0.7826, 0.8541], ["O", 0.6894, 0.831, 0.9651], ["O", 0.9922, 0.9963, 0.9642], ["Ga", 0.3238, 0.8241, 0.6564], ["O", 0.3033, 0.6498, 0.6332], ["Ga", 0.1865, 0.2338, 0.8232], ["Ga", 0.8618, 0.1089, 0.7721], ["Ga", 0.1911, 0.1531, 0.7569], ["O", 0.1191, 0.8491, 0.8428], ["O", 0.9882, 0.8152, 0.678], ["O", 0.83, 0.5189, 0.6755], ["O", 0.4594, 0.7331, 0.8227], ["Ga", 0.778, 0.7678, 0.8045], ["La", 0.5465, 0.7893, 0.9238], ["Ga", 0.0938, 0.4471, 0.7851], ["O", 0.4872, 0.4927, 0.9623], ["O", 0.0823, 0.1436, 0.8557], ["O", 0.8422, 0.6802, 0.6304], ["O", 0.3491, 0.1633, 0.632], ["Ga", 0.8332, 0.84, 0.653], ["O", 0.3193, 0.7867, 0.7332], ["Ga", 0.5156, 0.3804, 0.7206], ["La", 0.765, 0.4477, 0.7699], ["Ga", 0.8525, 0.6741, 0.7071], ["O", 0.3493, 0.1856, 0.9612], ["O", 0.5851, 0.275, 0.8005], ["O", 0.0411, 0.3882, 0.8699], ["Ga", 0.1317, 0.4818, 0.6558], ["O", 0.7858, 0.1768, 0.8014], ["O", 0.8128, 0.1557, 0.6313], ["Ga", 0.6453, 0.496, 0.6571], ["O", 0.4834, 0.9792, 0.6312], ["Ga", 0.6867, 0.7321, 0.7519], ["O", 0.6754, 0.8447, 0.6305], ["O", 0.5182, 0.3386, 0.6807], ["Ga", 0.1684, 0.5285, 0.9454], ["N", 0.1855, 0.642, 0.9132], ["O", 0.1661, 0.4762, 0.717], ["O", 0.3487, 0.3263, 0.7445], ["Ga", 0.9988, 0.6709, 0.8252], ["O", 0.1641, 0.8175, 0.6315], ["O", 0.0613, 0.2194, 0.7559], ["Ga", 0.2617, 0.9815, 0.8181], ["O", 0.8365, 0.6528, 0.9641], ["O", 0.5897, 0.4236, 0.8615], ["Ga", 0.4652, 0.1646, 0.6612], ["Ga", 0.1536, 0.6436, 0.7182], ["O", 0.757, 0.8063, 0.8426], ["O", 0.5183, 0.5064, 0.6316], ["Ga", 0.1048, 0.2687, 0.885], ["Ga", 0.1899, 0.8155, 0.9269], ["O", 0.9877, 0.4961, 0.812], ["La", 0.5321, 0.0299, 0.7236], ["N", 0.6122, 0.6125, 0.7846], ["N", 0.1626, 0.3423, 0.9597], ["O", 0.5138, 0.0163, 0.9639], ["Ga", 0.8854, 0.8215, 0.9409], ["O", 0.2996, 0.3497, 0.9023], ["O", 0.6193, 0.8196, 0.7251], ["O", 0.693, 0.5542, 0.7302], ["O", 0.9967, 0.4988, 0.9661], ["O", 0.5751, 0.2558, 0.9085], ["Ga", 0.6539, 0.9934, 0.6535], ["Ga", 0.0086, 0.1674, 0.6615], ["Ga", 0.9108, 0.3158, 0.8342], ["La", 0.4927, 0.0633, 0.8724], ["O", 0.5782, 0.2595, 0.7364], ["O", 0.358, 0.977, 0.9157], ["N", 0.371, 0.4065, 0.8293], ["Ga", 0.3144, 0.4837, 0.7396], ["Ga", 0.0612, 0.8141, 0.7626], ["O", 0.993, 0.5052, 0.631], ["La", 0.957, 0.9017, 0.8746], ["O", 0.0288, 0.8267, 0.9162], ["N", 0.9743, 0.3217, 0.6778]]}, "definitions": "The barrier for holes is the channel's valence edge less the insulator's, and that for electrons is the insulator's conduction edge less the channel's. By our own rule, the glass's valence edge passes over one filled level for every 20 anions, which in oxides usually puts it 0.2 to 0.7 eV under the highest, and with nitrogen can put it further. Its conduction edge passes over up to as many empty levels that are spread over fewer than ten atoms.", "run_times": ["r²SCAN and HSE06 on the channel's crystal (8 atoms): 8 s on 16 vCPUs (Intel Xeon).", "melt, quench and vibrations of the glass with PET-MAD, 6 runs (119 atoms): 1,901 to 2,742 s each on 4 vCPUs (AMD EPYC).", "r²SCAN relaxation of the glass in the DFT code, 6 runs (119 atoms): 201 to 682 s each on 16 vCPUs (AMD EPYC, Intel Xeon).", "levels of the glass in the DFT code, once with HSE06 and twice with dielectric-dependent PBE0, 6 runs (119 atoms): 408 to 1,055 s each on 16 vCPUs (AMD EPYC, Intel Xeon).", "melt and quench of the insulator on the channel with PET-MAD, 10 runs (296 atoms): 1,082 to 1,491 s each on 16 vCPUs (AMD EPYC).", "r²SCAN relaxation of the stack in the DFT code, 10 runs (392 atoms): 239 to 1,221 s each on 16 vCPUs (AMD EPYC, Intel Xeon)."]}